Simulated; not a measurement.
{"formula": "CsDyMo2O8", "space_group": "P2/c", "property": "surface energy and band edges", "of": {"face": "(1 0 -1)", "termination": "half a plane of O, with O at 0.41 Å beneath it as cut"}, "method": {"name": "r²SCAN on a slab, with HSE06 for the band edges that are marked so", "program": "our DFT code", "known_error": "In our tests on ten faces, ionisation energies were on average 0.4 eV off in HSE06 and 0.8 in r²SCAN, and up to 1.1 and 1.7 too low (MgO), and seven faces' affinities 0.3 and 0.4 eV off on average, and up to 0.9 and 1.2; the surface energy is untested."}, "notes": ["The band edges are the crystal's own, and leave out the face's states in the gap.", "The cut leaves half of one plane on each side, and a face that ends in a whole plane can have very different values.", "The cut breaks 6.5 Cs–O (3.12 to 3.57 Å) and 6.5 Dy–O (2.29 to 2.44 Å) bonds per nm², for the two new faces together.", "The band edges leave out the 4f levels of Dy, which may really lie in the gap and set the ionisation energy or the affinity.", "The slab is bare and stoichiometric. A learned potential (PET-OMat) chose its cut and starting positions, from which r²SCAN relaxed it, with its middle held. A reconstruction may have been missed.", "The remaining notes are on the crystal's structure and ground state.", "Dy is calculated as trivalent, with its 4f electrons held in the core, so their moment and levels are left out. Its PAW file is pslibrary's, regenerated with an added f projector that was set by agreement with VASP.", "The gap in r²SCAN is usually too narrow, but the 4f levels that are left out, above all Pr's and Tb's, can really lie inside a wide gap, and make the real one narrower still."], "values": {"surface_energy_J_per_m2": 0.4, "ionisation_energy_eV": 7.72, "electron_affinity_eV": 3.79, "ionisation_energy_hse06_eV": 8.5, "electron_affinity_hse06_eV": 3.49, "gap_at_face_eV": 3.75, "filled_surface_states_above_valence_top_eV": 0.18, "tensile_surface_stress_averaged_over_directions_N_per_m": 0.4, "outer_atoms_move_out_from_slab_middle_A": {"O": 0.27}}, "structure": {"cell": {"a": 9.664, "b": 5.029, "c": 7.977, "beta": 93.07}, "sites": [["Cs", "2e", 0, 0.062, 0.25], ["Dy", "2f", 0.5, 0.9987, 0.25], ["Mo", "4g", 0.3066, 0.479, 0.4871], ["O", "4g", 0.1423, 0.3879, 0.9741], ["O", "4g", 0.3162, 0.2596, 0.3132], ["O", "4g", 0.3161, 0.2635, 0.6639], ["O", "4g", 0.4343, 0.2494, 0.9958]], "relaxed_in": "r²SCAN", "starting_structure": "a calculated one from the Materials Project", "slab": {"atoms": 72, "thickness_A": 18.9, "surface_cell": {"a": 5.03, "b": 12.2, "gamma": 90.0}}}, "ground_state": {"method": "r²SCAN", "program": "our DFT code", "energy_above_hull_meV_per_atom": 0, "magnetic_order_without_4f_moments": "none"}, "run_times": {"this_property": ["The learned potential PET-OMat, first guess at the structure, which DFT may not use (24 atoms): 11 s on 4 vCPUs (AMD EPYC).", "The learned potential PET-OMat, screening and relaxations of candidate slabs, 3 runs (at most 128 atoms): from 3.4 min (1 face) to 15 min (15 faces) on 16 vCPUs (AMD EPYC), summing to 22 min.", "Our DFT code, r²SCAN relaxation in a fixed cell, 6 runs (cell with vacuum): from 41 s (48 atoms, 8 k-points, 7 steps) to 1.8 min (144 atoms, 6 k-points, 2 steps) on 16 vCPUs (Intel Xeon), summing to 7.0 min.", "Our DFT code, r²SCAN single point, 10 runs: from 12 s (48 atoms, 18 k-points) to 79 s (144 atoms, 6 k-points, cell with vacuum) on 16 vCPUs (Intel Xeon), summing to 5.4 min.", "Our DFT code, r²SCAN single point, 2 runs (24 atoms): 22 s (40 k-points) and 22 s (32 k-points) on 4 vCPUs (Intel Xeon).", "Our DFT code, r²SCAN single point with band energies, 3 runs (cell with vacuum): from 99 s (72 atoms, 8 k-points, bands at 22 k-points) to 3.4 min (144 atoms, 6 k-points, bands at 14 k-points) on 16 vCPUs (Intel Xeon), summing to 6.7 min.", "Our DFT code, r²SCAN single point with band energies, 2 runs (24 atoms, bands at 1 k-point): 13 s (18 k-points) and 15 s (24 k-points) on 4 vCPUs (Intel Xeon).", "Our DFT code, HSE06 single point with band energies (24 atoms, 18 k-points, bands at 2 k-points): 2.8 min on 16 vCPUs (Intel Xeon).", "Our DFT code, HSE06 single point (96 atoms, 4 k-points, cell with vacuum): 4.8 h on 32 vCPUs (Intel Xeon).", "Our DFT code, HSE06 single point, 2 runs (48 atoms, 3 k-points, cell with vacuum): 8.2 to 12 min each on 16 vCPUs.", "Together these used 171 vCPU-hours.", "These runs were for 3 cuts of its faces together."]}}